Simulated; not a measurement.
{"formula": "NbW3Be8", "space_group": "P3m1", "property": "optical response and colour of a metal", "method": {"name": "r²SCAN", "program": "dft", "known_error": "In our tests on 21 metals, its reflectance near 633 nm missed the measured one by 4 percentage points in the median, but by 19 to 28 in copper, TiN and AuAl₂, and in an earlier test by 38 in VN."}, "notes": ["The spectrum is that of independent particles, without local fields or spin–orbit coupling. The free electrons' damping isn't calculated, but taken as 0.1 eV. The transitions between bands are smeared by 0.1 eV, and their lifetimes, which would smooth peaks and dips, are left out.", "A reflectance is a flat surface's at normal incidence, and the colour is that of its mirror reflection in daylight. They and ε are means over polarisations. The film is free-standing and has that mean ε, and the sunlight is AM1.5G. The sphere is far smaller than the wavelength, and a value for a range is a mean over photon energy.", "The lowest plasmon is taken as the first energy at which ε₁ rises through zero with an ε₂ under 2, or under 5 if that zero is sharp. The strongest peak of energy loss can lie far higher."], "structure": {"cell": {"a": 4.487, "c": 7.356}, "sites": [["Nb", "1a", 0, 0, 0], ["W", "1a", 0, 0, 0.375], ["W", "1b", "1/3", "2/3", 0.4986], ["W", "1b", "1/3", "2/3", 0.866], ["Be", "1c", "2/3", "1/3", 0.4344], ["Be", "1c", "2/3", "1/3", 0.9329], ["Be", "3d", 0.4959, 0.5041, 0.1877], ["Be", "3d", 0.8366, 0.1634, 0.683]], "relaxed_in": "r²SCAN", "starting_structure": "a calculated one, made by putting other elements into a structure from the Materials Project or the Crystallography Open Database and relaxing it with the learned potential PET-OMat"}, "values": {"unscreened_plasma_energy_of_free_electrons_eV": 3.53, "least_unscreened_plasma_energy_over_polarisations_eV": 2.8, "polarisation_of_plasmon_and_onset": "along c", "lowest_plasmon_eV": 7.88, "interband_onset_eV": null, "reflectance_percent": {"450 nm": 53, "550 nm": 56, "633 nm": 58, "650 nm": 58}, "permittivity_at_633_nm": {"ε1": 2.6, "ε2": 28}, "interband_ε2": {"0.5 eV": 35, "0.75 eV": 36, "1 eV": 36, "1.25 eV": 40, "1.5 eV": 32, "2 eV": 27, "3 eV": 20, "5 eV": 10}, "colour_CIELAB": {"L*": 80, "a*": 1, "b*": 2, "C*": 2}, "sunlight_absorbed_by_an_opaque_piece_percent": 42, "daylight_through_a_10_nm_film_percent": 18, "width_of_hyperbolic_range_eV": 0.0, "absorption_of_a_small_sphere_in_water_um2_per_um3": {"400 to 700 nm": 11, "700 to 1350 nm": 3.7}, "mean_interband_ε2_from_800_to_2500_nm": 37}, "ground_state": {"method": "r²SCAN", "program": "dft", "energy_above_hull_meV_per_atom": 6, "magnetic_order": "none"}, "notes_on_the_results": {"notes": ["The free electrons' plasma energy is 3.53 eV (2.8 across c and 4.7 along c). The plasmon is given for light polarised along c, where the crystal conducts best. That polarisation's ε₁ first rises through zero at 0.88 eV, but with an ε₂ of 28 that is too damped to count as a plasmon. The lowest zero that is sharp, or has little loss, is the plasmon at 7.88 eV. By axis, the lowest plasmons are: none under 8 eV (a zero at 0.39 eV is too damped) across c and 7.88 eV (a zero at 0.88 eV is too damped) along c.", "Up to 8 eV, the mean ε₂ of the transitions between bands has a local peak of 41 at 1.2 eV. For light polarised along c, the ε₂ of the transitions between bands is already over 1 at 0.3 eV, the lowest energy that is looked at, so no onset is given. A clear window, in which it stays under 1 just above the plasmon, is looked for only where the plasmon lies under 5 eV.", "At 633 nm, by axis, ε is 4.9 + 28i across c and −2.0 + 28i along c. Depending on the polarisation, it reflects 57% across c and 60% along c, a contrast of 4 points by the unrounded values.", "The absorption of a small sphere of it in water has no strong, clear peak between 0.5 and 5 eV, but rises to 52 μm² per μm³ by 5 eV. The sphere's plasmon needs ε₁ near −3.5 and a small ε₂.", "From 1.82 eV to 2.50 eV, ε₁ is negative for one polarisation and positive for another, and that is the widest of several such stretches. But to count as hyperbolic it has to be larger in size than ε₂ in both, and no such range is 0.05 eV wide. Within that stretch it comes nearest at 2.09 eV, where ε is 4.7 + 27i across c and −4.2 + 24i along c."]}, "run_times": {"this_property": ["r²SCAN single point with independent-particle optics (12 atoms, 576 k-points, 100 bands, k·p interpolation between the k-points): 93 s on 4 vCPUs (Intel Xeon)."]}}